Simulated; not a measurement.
{"formula": "CdZn4S5", "space_group": "P3m1", "property": "point defect", "of": {"defect": "S vacancy", "site": ["S", "1b", "1/3", "2/3", 0.7728]}, "method": {"name": "DD-RSH-CAM supercell at one k-point, with the atoms held where r²SCAN left them after a search in PBEsol, and corrected for its size", "program": "VASP 6.6.1, with our DFT code for the band gap and the permittivities, and pydefect 0.10.1 for the correction", "known_error": "Seven anion vacancies' levels were 0.2 eV from measured ones on average."}, "notes": ["VASP then ran DD-RSH-CAM on four of the defect's structures and on the perfect cell, with the atoms held. Those are the states that were stable in r²SCAN or might become so, and the hybrid hasn't tested any other charge. The valence-band top is the perfect cell's highest level, moved by r²SCAN's step from its k-point to the true top, and the gap of 3.1 eV is DD-RSH-CAM's by our DFT code. DD-RSH-CAM's share of exact exchange falls from 100% at short range to 18% at long range, which is the inverse of the crystal's electronic permittivity, and is half way between at 0.4 Å.", "The exact exchange is cut off at 9.6 Å, the radius of a sphere of the supercell's volume, but the nearest images lie only 11.6 Å apart. A bond's or an ion's electrons spread over an Å or two, so they partly exchange with their own copies, which lowers the valence band, and can put a level in DD-RSH-CAM too high in the gap by perhaps 0.2 eV.", "The remaining notes are on the crystal's structure and ground state.", "The gap in r²SCAN is typically 20 to 30% too narrow, by our tests."], "caution": "Some of these results are doubtful; see the notes after them.", "structure": {"cell": {"a": 3.864, "c": 31.972}, "sites": [["Cd", "1a", 0, 0, 0], ["Cd", "1a", 0, 0, 0.2094], ["Zn", "1a", 0, 0, 0.4092], ["Zn", "1a", 0, 0, 0.6029], ["Zn", "1a", 0, 0, 0.7966], ["Zn", "1b", "1/3", "2/3", 0.1027], ["Zn", "1b", "1/3", "2/3", 0.3123], ["Zn", "1b", "1/3", "2/3", 0.506], ["Zn", "1b", "1/3", "2/3", 0.6998], ["Zn", "1b", "1/3", "2/3", 0.8932], ["S", "1a", 0, 0, 0.0791], ["S", "1a", 0, 0, 0.2885], ["S", "1a", 0, 0, 0.4822], ["S", "1a", 0, 0, 0.676], ["S", "1a", 0, 0, 0.8697], ["S", "1b", "1/3", "2/3", 0.1754], ["S", "1b", "1/3", "2/3", 0.3854], ["S", "1b", "1/3", "2/3", 0.5791], ["S", "1b", "1/3", "2/3", 0.7728], ["S", "1b", "1/3", "2/3", 0.9659]], "relaxed_in": "r²SCAN", "starting_structure": "a calculated one from the Materials Project"}, "values": {"stable_charges": null, "transition_levels": null}, "ground_state": {"method": "r²SCAN", "program": "our DFT code", "energy_above_hull_meV_per_atom": 23, "magnetic_order": "none"}, "notes_on_the_results": {"notes": ["Charges from +2 to 0 were calculated, in a supercell of 180 atoms whose images lie 11.6 Å apart. There, at one mean-value k-point, away from Γ, VASP relaxed nine defect structures with PBEsol, and then, with r²SCAN, the best at each charge that the defect held. A relaxation stops, often at its first step in the second functional, once it is predicted to gain under 4 meV more in the first or 8 meV in the second, and that gain is counted. One that runs out of steps may have up to 50 meV left. The size correction (after Kumagai and Oba) uses a static permittivity of 8.5 to 8.8 by axis. Of three sites it is on the one that is lowest at a charge of +2, by 0.30 and 0.49 eV in PBEsol. Its other charges were started only there, and on another site its levels may differ. Of the ten sites that S has, only three were calculated.", "Its levels in DD-RSH-CAM aren't settled, since the exact exchange reaches too far for a supercell of this shape.", "Counting from the valence-band top, the study from r²SCAN's energies, in HSE06's gap of 2.6 eV, has (+2/0) at 1.44 eV. That puts (+2/0) 1.12 eV below HSE06's conduction-band bottom.", "These further numbers aren't settled. By DD-RSH-CAM's own states, at +2, +1 and 0, (+2/0) lies 1.28 eV below the conduction-band bottom, and the metastable (+2/+1) lies 1.03 eV below the conduction-band bottom."]}, "run_times": {"this_property": ["Our DFT code, r²SCAN DFPT permittivity and Born charges with their ground state (20 atoms, 49 k-points, further k-points of its own for the field's response): 84 s on 16 vCPUs (AMD EPYC).", "Our DFT code, RPA@r²SCAN dielectric matrix at one q-point with its ground state (20 atoms, 4 k-points, 1,724 empty bands, 150 eV screening cutoff): 47 s on 16 vCPUs (AMD EPYC).", "Our DFT code, DD-RSH-CAM single point (20 atoms, 36 k-points): 1.7 min on 16 vCPUs (AMD EPYC).", "Our DFT code, r²SCAN single point (20 atoms, 36 k-points): 11 s on 4 vCPUs (Intel Xeon 6975P-C).", "Our DFT code, HSE06 single point (20 atoms, 36 k-points): 73 s on 16 vCPUs (AMD EPYC).", "Our DFT code, r²SCAN single point with band energies (20 atoms, 64 k-points, bands at 4 k-points): 19 s on 4 vCPUs (AMD EPYC).", "Our DFT code, r²SCAN DFPT Γ-point phonons, permittivity and Born charges with their ground state (20 atoms, 49 k-points, further k-points of its own for the field's response): 2.2 min on 16 vCPUs (AMD EPYC).", "pydefect, finite-size charge corrections, 16 runs: 2 to 12 s each on 4 vCPUs, summing to 60 s.", "Its runs, timed or not, include those on the perfect crystal, and the semilocal search for the defect's structures."]}}